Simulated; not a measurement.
{"formula": "Y2CrAuC", "space_group": "P4/mmm", "property": "orbital make-up of the electronic states", "method": {"name": "r²SCAN, with Löwdin's projections of the states", "program": "our DFT code", "known_error": "In our tests on 61 crystals, our DFT code and VASP agreed within 0.05 eV on a centre and 1 point on a share nine times in ten, but another choice of orbitals often changes a share by 10 to 60% of itself, and typically moves a centre by 0.1 eV, or by 0.3 for an early metal's d and 0.7 for a metal's p."}, "notes": ["Our DFT code projects the states on free atoms' orbitals, made orthogonal by Löwdin's method, and our own script averages over energy, so counts and shares are approximate.", "A shell's centre is the mean energy of the middle 80% of its filled states, over all its element's atoms, and its marks are the means around their 10% and 90% points. Its count includes its share of the bonds, so a formally empty shell has one too.", "Energies are from the Fermi level, and states are counted down to −12 eV, or −17 for Y 4d, Cr 3d and C 2p. A shell may have gaps between its marks, so its centre is a mean and needn't be a level. Weight in a distant band can pull a mark far out, and the centre too.", "Densities of states are of both spins, and are converged to about 5%, except beside narrow peaks and in dips. Those at the Fermi level are averaged over about 0.1 eV, so beside a steep edge they take in its tail.", "The rest of the states lies in shells that aren't named, such as most elements' outer s, or in no orbital, as between the atoms. Most metals' empty p shells aren't projected on, so their neighbours' counts and shares take in part of that weight.", "The d shell of Y is wide enough to take in part of the neighbours' states, so its weight in the filled states and at the Fermi level can be too high.", "These states are calculated without spin–orbit coupling, which would split Au 5d.", "The remaining notes are on the crystal's structure and ground state.", "r²SCAN puts the magnetic metals Cr, Fe and Co too low in energy beside many of their compounds, so one that has been made can seem unstable, most of all where that element is among its competing phases.", "r²SCAN can give a metal moments that are too large, or that the real one lacks, and can choose the wrong order."], "structure": {"cell": {"a": 4.99, "c": 3.877}, "sites": [["Y", "2e", 0, 0.5, 0.5], ["Cr", "1a", 0, 0, 0], ["Au", "1c", 0.5, 0.5, 0], ["C", "1b", 0, 0, 0.5]], "relaxed_in": "r²SCAN", "starting_structure": "a calculated one from the Alexandria database"}, "values": {"filled_shells": {"Y 4d": {"electrons_per_atom": 2.0, "centre_eV": -2.4, "lower_mark_eV": null, "upper_mark_eV": -0.4}, "Cr 3d": {"electrons_per_atom": 4.9, "centre_eV": -2.12, "lower_mark_eV": -4.4, "upper_mark_eV": -0.8}, "Au 5d": {"electrons_per_atom": 9.6, "centre_eV": -4.64, "lower_mark_eV": -5.0, "upper_mark_eV": -4.1}, "C 2p": {"electrons_per_atom": 3.4, "centre_eV": -2.86, "lower_mark_eV": -4.5, "upper_mark_eV": -1.2}}, "states_at_the_fermi_level_per_eV_per_atom": 0.34, "mean_states_per_eV_per_atom_in_ranges_from_the_fermi_level": {"−1.5 to 0 eV": 0.61, "−0.3 to 0 eV": 0.4, "0 to 0.3 eV": 0.28, "0 to 1.5 eV": 0.64}, "shares_at_the_fermi_level_percent": {"Y 4d": 46, "Cr 3d": 19, "C 2p": 5, "Au 5d": 4, "the rest": 26}, "states_at_the_fermi_level_per_eV_per_atom_of_its_element": {"Y 4d": 0.39, "Cr 3d": 0.31, "Au 5d": 0.065, "C 2p": 0.091}}, "ground_state": {"method": "r²SCAN", "program": "our DFT code", "energy_above_hull_meV_per_atom": 32, "magnetic_order": "ferromagnetic"}, "notes_on_the_results": {"notes": ["Part of Y 4d lies far down, among the s bands, which pull its lower mark down to −6.3 eV, so that isn't given as a value.", "Within 1.5 eV of the Fermi level the density of states, per eV and atom and averaged over about 0.1 eV, is highest (1.22) at +1.40 eV. Within 1.5 eV of the Fermi level it is lowest (0.22) at +0.35 eV."]}, "run_times": {"this_property": ["Our DFT code, r²SCAN single point with density of states (5 atoms, 441 k-points, 2,873-point k-mesh for the density of states, spin-polarised): 18 s on 16 vCPUs (AMD EPYC)."]}}